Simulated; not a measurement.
{"formula": "Mg2TiO4", "space_group": "Pbam", "property": "spin–orbit splittings at the band edges", "method": {"name": "r²SCAN with spin–orbit coupling", "program": "dft", "known_error": "In our tests on 11 semiconductors with no atom heavier than tellurium, r²SCAN's split-off energies were typically 5% under the measured ones (in Carrier and Wei, arXiv:cond-mat/0403409), while its gaps are usually too narrow, and its spin splittings have had only one test against measurement (Sakano et al., arXiv:1205.3005)."}, "notes": ["The bands, and so the gap, were made self-consistent with spin–orbit coupling, with no atom moved.", "The crystal has an inversion, which with time reversal keeps every level twofold, so no band's spins are split.", "The remaining notes are on the crystal's structure and ground state.", "In a wide-gap oxide of Ti, V, Nb, Ta, Mo or W, the gap in r²SCAN is typically 0 to 15% below the measured edge of absorption, by our tests."], "caution": "The crystal's structure or ground state is in some doubt; see the notes after the results.", "values": {"r²SCAN_gap_without_the_coupling_eV": 3.02, "r²SCAN_gap_with_the_coupling_eV": 3.02, "valence_top_at": "Γ", "conduction_bottom_at": "Γ", "valence_spin_splitting_meV": 0, "valence_spin_splitting_coefficient_α_eV_Å": 0, "conduction_spin_splitting_meV": 0, "conduction_spin_splitting_coefficient_α_eV_Å": 0}, "structure": {"cell": {"a": 5.089, "b": 9.532, "c": 2.941}, "sites": [["Mg", "4g", 0.0209, 0.2903, 0], ["Ti", "2b", 0, 0, 0.5], ["O", "4g", 0.2095, 0.0786, 0], ["O", "4h", 0.206, 0.8245, 0.5]], "relaxed_in": "r²SCAN", "starting_structure": "a calculated one from the Alexandria database"}, "ground_state": {"method": "r²SCAN", "program": "dft", "energy_above_hull_meV_per_atom": 67, "magnetic_order": "none"}, "notes_on_the_results": {"notes": ["Without the coupling, neither edge is a threefold level that lies clear of the other bands, so no split-off energy is given.", "The remaining notes are on the crystal's structure and ground state.", "Another structure of this formula, one from the Materials Project in space group P4_122, lies 62 meV per atom below the crystal."]}, "run_times": {"this_property": ["r²SCAN+SOC single point with band energies (14 atoms, 64 k-points, with a search for the band edges over many further k-points): 9 s on 16 vCPUs (AMD EPYC)."]}}